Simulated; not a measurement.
{"series": "on amorphous SiO₂ with 4.1 OH per nm²: first GeL₄ binds at O–H and loses L as HL; and in this step the grafted group loses L as HL to another O–H", "what_changes": "the ligand L", "about": "These values are gathered from the members' own records, and the series may have further members that aren't given here. A pair of members is compared in the methods that have both. The methods disagree on it if two put it in opposite orders, each by more than any stated margin, and it's otherwise too close to tell if one is within that margin. Signs are counted likewise. A percentage is null where the mean size is within the margin. Agreement between methods doesn't show that they're right.", "quantities": [{"quantity": "the barrier from the lowest earlier minimum on the surface to the saddle, in eV", "methods_and_checks": ["Plane-wave PAW DFT on slabs in the DFT code, with no zero-point terms. A learned potential proposed the structures, r²SCAN+rVV10 converged them, and any other method is a single point on those. This sort of step missed our check against measurements. Against 4 measured apparent activation energies, of silanes with silica's OH and of water with Al–CH₃, with zero-point terms added, r²SCAN+rVV10 was off by 0.27 eV on average (31% of their mean size), and too low in 2. On the same structures the error was 0.26 eV (30%) in HSE06-D3(BJ), 0.28 eV (33%) in rev-vdW-DF2, 0.48 eV (56%) in RPBE. Of 5 differences over 0.3 eV between those cases, r²SCAN+rVV10 had the right sign in 3, and was off by 0.45 eV (55%) on average. One reference was measured in supercritical CO₂, and one is our slope through two measured rates. No barrier of a metal precursor, or on a nitride, was checked. As a rough test of energies, one molecule's ligand exchanges in r²SCAN+rVV10 released this share of a whole cycle's measured heat, which includes the film's condensation: 72% for Al₂O₃. RPBE has no dispersion term, so can put a state that dispersion binds, as it does a large adsorbed molecule, far too high. The methods' agreement is therefore also counted without it. A value “on a cluster” is a hybrid's on the slab, corrected to the named method on a cluster that is cut from it, and so isn't independent of that hybrid's."], "members": [{"member": "Cl", "note": "Its own record lists a doubt. Its first exchange was kept to paired silanols, and so may be at another site than that exchange's own record has. It lies at whichever site of one amorphous patch its own search chose, so a difference from another member can be that of their sites.", "r²SCAN+rVV10": 1.23, "CCSD(T) on a cluster": 1.45, "HSE06-D3(BJ)": 1.33, "rev-vdW-DF2": 1.2, "RPBE": 0.99, "ωB97M-V": 1.41}, {"member": "F", "note": "Its first exchange was kept to paired silanols, and so may be at another site than that exchange's own record has. It lies at whichever site of one amorphous patch its own search chose, so a difference from another member can be that of their sites.", "r²SCAN+rVV10": 0.94, "CCSD(T) on a cluster": 1.08, "HSE06-D3(BJ)": 0.95, "rev-vdW-DF2": 0.87, "RPBE": 0.96, "ωB97M-V": 1.04}, {"member": "I", "note": "Its first exchange was kept to paired silanols, and so may be at another site than that exchange's own record has. It lies at whichever site of one amorphous patch its own search chose, so a difference from another member can be that of their sites.", "r²SCAN+rVV10": 1.44, "CCSD(T) on a cluster": 1.59, "HSE06-D3(BJ)": 1.58, "rev-vdW-DF2": 1.45, "RPBE": 1.56, "ωB97M-V": 1.53}], "agreement": {"margin": 0.03, "all methods but CCSD(T) on a cluster and RPBE": {"on_each_member's_sign": {"agree": 3, "disagree": 0}, "on_each_pair's_order": {"agree": 3, "disagree": 0}}, "all methods": {"on_each_member's_sign": {"agree": 3, "disagree": 0}, "on_each_pair's_order": {"agree": 2, "disagree": 0, "too_close_to_tell": 1}}, "HSE06-D3(BJ) against r²SCAN+rVV10": {"on_each_member's_sign": {"agree": 3, "disagree": 0}, "on_each_pair's_order": {"agree": 3, "disagree": 0}, "mean_difference": 0.0833, "mean_absolute_difference_as_percent_of_the_mean_size": 6.9, "mean_absolute_difference_in_changes_between_members_as_percent_of_their_mean_size": 26.0}, "rev-vdW-DF2 against r²SCAN+rVV10": {"on_each_member's_sign": {"agree": 3, "disagree": 0}, "on_each_pair's_order": {"agree": 3, "disagree": 0}, "mean_difference": -0.03, "mean_absolute_difference_as_percent_of_the_mean_size": 3.0, "mean_absolute_difference_in_changes_between_members_as_percent_of_their_mean_size": 16.0}, "ωB97M-V against r²SCAN+rVV10": {"on_each_member's_sign": {"agree": 3, "disagree": 0}, "on_each_pair's_order": {"agree": 3, "disagree": 0}, "mean_difference": 0.123, "mean_absolute_difference_as_percent_of_the_mean_size": 10.2, "mean_absolute_difference_in_changes_between_members_as_percent_of_their_mean_size": 18.0}, "CCSD(T) on a cluster against r²SCAN+rVV10": {"on_each_member's_sign": {"agree": 3, "disagree": 0}, "on_each_pair's_order": {"agree": 3, "disagree": 0}, "mean_difference": 0.17, "mean_absolute_difference_as_percent_of_the_mean_size": 14.1, "mean_absolute_difference_in_changes_between_members_as_percent_of_their_mean_size": 16.0}, "RPBE against r²SCAN+rVV10": {"on_each_member's_sign": {"agree": 3, "disagree": 0}, "on_each_pair's_order": {"agree": 2, "disagree": 0, "too_close_to_tell": 1}, "mean_difference": -0.0333, "mean_absolute_difference_as_percent_of_the_mean_size": 10.5, "mean_absolute_difference_in_changes_between_members_as_percent_of_their_mean_size": 72.0}}}, {"quantity": "the largest rise on the whole way from the reactants to the products, any desorption included, in eV", "methods_and_checks": ["Plane-wave PAW DFT on slabs in the DFT code, with no zero-point terms. A learned potential proposed the structures, r²SCAN+rVV10 converged them, and any other method is a single point on those. This sort of step missed our check against measurements. Against 4 measured apparent activation energies, of silanes with silica's OH and of water with Al–CH₃, with zero-point terms added, r²SCAN+rVV10 was off by 0.27 eV on average (31% of their mean size), and too low in 2. On the same structures the error was 0.26 eV (30%) in HSE06-D3(BJ), 0.28 eV (33%) in rev-vdW-DF2, 0.48 eV (56%) in RPBE. Of 5 differences over 0.3 eV between those cases, r²SCAN+rVV10 had the right sign in 3, and was off by 0.45 eV (55%) on average. One reference was measured in supercritical CO₂, and one is our slope through two measured rates. No barrier of a metal precursor, or on a nitride, was checked. As a rough test of energies, one molecule's ligand exchanges in r²SCAN+rVV10 released this share of a whole cycle's measured heat, which includes the film's condensation: 72% for Al₂O₃. RPBE has no dispersion term, so can put a state that dispersion binds, as it does a large adsorbed molecule, far too high. The methods' agreement is therefore also counted without it. A value “on a cluster” is a hybrid's on the slab, corrected to the named method on a cluster that is cut from it, and so isn't independent of that hybrid's."], "members": [{"member": "Cl", "note": "Its own record lists a doubt. Its first exchange was kept to paired silanols, and so may be at another site than that exchange's own record has. It lies at whichever site of one amorphous patch its own search chose, so a difference from another member can be that of their sites.", "r²SCAN+rVV10": 1.23, "CCSD(T) on a cluster": 1.45, "HSE06-D3(BJ)": 1.33, "rev-vdW-DF2": 1.2, "RPBE": 0.99, "ωB97M-V": 1.41}, {"member": "F", "note": "Its first exchange was kept to paired silanols, and so may be at another site than that exchange's own record has. It lies at whichever site of one amorphous patch its own search chose, so a difference from another member can be that of their sites.", "r²SCAN+rVV10": 0.94, "CCSD(T) on a cluster": 1.08, "HSE06-D3(BJ)": 0.95, "rev-vdW-DF2": 0.87, "RPBE": 0.96, "ωB97M-V": 1.04}, {"member": "I", "note": "Its first exchange was kept to paired silanols, and so may be at another site than that exchange's own record has. It lies at whichever site of one amorphous patch its own search chose, so a difference from another member can be that of their sites.", "r²SCAN+rVV10": 1.44, "CCSD(T) on a cluster": 1.59, "HSE06-D3(BJ)": 1.58, "rev-vdW-DF2": 1.45, "RPBE": 1.56, "ωB97M-V": 1.53}], "agreement": {"margin": 0.03, "all methods but CCSD(T) on a cluster and RPBE": {"on_each_member's_sign": {"agree": 3, "disagree": 0}, "on_each_pair's_order": {"agree": 3, "disagree": 0}}, "all methods": {"on_each_member's_sign": {"agree": 3, "disagree": 0}, "on_each_pair's_order": {"agree": 2, "disagree": 0, "too_close_to_tell": 1}}, "HSE06-D3(BJ) against r²SCAN+rVV10": {"on_each_member's_sign": {"agree": 3, "disagree": 0}, "on_each_pair's_order": {"agree": 3, "disagree": 0}, "mean_difference": 0.0833, "mean_absolute_difference_as_percent_of_the_mean_size": 6.9, "mean_absolute_difference_in_changes_between_members_as_percent_of_their_mean_size": 26.0}, "rev-vdW-DF2 against r²SCAN+rVV10": {"on_each_member's_sign": {"agree": 3, "disagree": 0}, "on_each_pair's_order": {"agree": 3, "disagree": 0}, "mean_difference": -0.03, "mean_absolute_difference_as_percent_of_the_mean_size": 3.0, "mean_absolute_difference_in_changes_between_members_as_percent_of_their_mean_size": 16.0}, "ωB97M-V against r²SCAN+rVV10": {"on_each_member's_sign": {"agree": 3, "disagree": 0}, "on_each_pair's_order": {"agree": 3, "disagree": 0}, "mean_difference": 0.123, "mean_absolute_difference_as_percent_of_the_mean_size": 10.2, "mean_absolute_difference_in_changes_between_members_as_percent_of_their_mean_size": 18.0}, "CCSD(T) on a cluster against r²SCAN+rVV10": {"on_each_member's_sign": {"agree": 3, "disagree": 0}, "on_each_pair's_order": {"agree": 3, "disagree": 0}, "mean_difference": 0.17, "mean_absolute_difference_as_percent_of_the_mean_size": 14.1, "mean_absolute_difference_in_changes_between_members_as_percent_of_their_mean_size": 16.0}, "RPBE against r²SCAN+rVV10": {"on_each_member's_sign": {"agree": 3, "disagree": 0}, "on_each_pair's_order": {"agree": 2, "disagree": 0, "too_close_to_tell": 1}, "mean_difference": -0.0333, "mean_absolute_difference_as_percent_of_the_mean_size": 10.5, "mean_absolute_difference_in_changes_between_members_as_percent_of_their_mean_size": 72.0}}}, {"quantity": "the reaction energy, in eV", "methods_and_checks": ["Plane-wave PAW DFT on slabs in the DFT code, with no zero-point terms. A learned potential proposed the structures, r²SCAN+rVV10 converged them, and any other method is a single point on those. This sort of step missed our check against measurements. Against 4 measured apparent activation energies, of silanes with silica's OH and of water with Al–CH₃, with zero-point terms added, r²SCAN+rVV10 was off by 0.27 eV on average (31% of their mean size), and too low in 2. On the same structures the error was 0.26 eV (30%) in HSE06-D3(BJ), 0.28 eV (33%) in rev-vdW-DF2, 0.48 eV (56%) in RPBE. Of 5 differences over 0.3 eV between those cases, r²SCAN+rVV10 had the right sign in 3, and was off by 0.45 eV (55%) on average. One reference was measured in supercritical CO₂, and one is our slope through two measured rates. No barrier of a metal precursor, or on a nitride, was checked. As a rough test of energies, one molecule's ligand exchanges in r²SCAN+rVV10 released this share of a whole cycle's measured heat, which includes the film's condensation: 72% for Al₂O₃. RPBE has no dispersion term, so can put a state that dispersion binds, as it does a large adsorbed molecule, far too high. The methods' agreement is therefore also counted without it. A value “on a cluster” is a hybrid's on the slab, corrected to the named method on a cluster that is cut from it, and so isn't independent of that hybrid's."], "members": [{"member": "Cl", "note": "Its own record lists a doubt. Its first exchange was kept to paired silanols, and so may be at another site than that exchange's own record has. It lies at whichever site of one amorphous patch its own search chose, so a difference from another member can be that of their sites.", "r²SCAN+rVV10": 0.58, "HSE06-D3(BJ)": 0.62, "rev-vdW-DF2": 0.58, "RPBE": 0.1, "ωB97M-V": 0.57}, {"member": "F", "note": "Its first exchange was kept to paired silanols, and so may be at another site than that exchange's own record has. It lies at whichever site of one amorphous patch its own search chose, so a difference from another member can be that of their sites.", "r²SCAN+rVV10": 0.7, "CCSD(T) on a cluster": 0.5, "HSE06-D3(BJ)": 0.52, "rev-vdW-DF2": 0.56, "RPBE": 0.28, "ωB97M-V": 0.62}, {"member": "I", "note": "Its first exchange was kept to paired silanols, and so may be at another site than that exchange's own record has. It lies at whichever site of one amorphous patch its own search chose, so a difference from another member can be that of their sites.", "r²SCAN+rVV10": 1.08, "CCSD(T) on a cluster": 0.99, "HSE06-D3(BJ)": 1.27, "rev-vdW-DF2": 1.07, "RPBE": 0.8, "ωB97M-V": 1.03}], "agreement": {"margin": 0.03, "all methods but RPBE and CCSD(T) on a cluster": {"on_each_member's_sign": {"agree": 3, "disagree": 0}, "on_each_pair's_order": {"agree": 2, "disagree": 1}}, "all methods": {"on_each_member's_sign": {"agree": 3, "disagree": 0}, "on_each_pair's_order": {"agree": 2, "disagree": 1}}, "HSE06-D3(BJ) against r²SCAN+rVV10": {"on_each_member's_sign": {"agree": 3, "disagree": 0}, "on_each_pair's_order": {"agree": 2, "disagree": 1}, "mean_difference": 0.0167, "mean_absolute_difference_as_percent_of_the_mean_size": 17.4, "mean_absolute_difference_in_changes_between_members_as_percent_of_their_mean_size": 74.0}, "rev-vdW-DF2 against r²SCAN+rVV10": {"on_each_member's_sign": {"agree": 3, "disagree": 0}, "on_each_pair's_order": {"agree": 2, "disagree": 0, "too_close_to_tell": 1}, "mean_difference": -0.05, "mean_absolute_difference_as_percent_of_the_mean_size": 6.4, "mean_absolute_difference_in_changes_between_members_as_percent_of_their_mean_size": 28.0}, "ωB97M-V against r²SCAN+rVV10": {"on_each_member's_sign": {"agree": 3, "disagree": 0}, "on_each_pair's_order": {"agree": 3, "disagree": 0}, "mean_difference": -0.0467, "mean_absolute_difference_as_percent_of_the_mean_size": 5.9, "mean_absolute_difference_in_changes_between_members_as_percent_of_their_mean_size": 14.0}, "RPBE against r²SCAN+rVV10": {"on_each_member's_sign": {"agree": 3, "disagree": 0}, "on_each_pair's_order": {"agree": 3, "disagree": 0}, "mean_difference": -0.393, "mean_absolute_difference_as_percent_of_the_mean_size": 50.0, "mean_absolute_difference_in_changes_between_members_as_percent_of_their_mean_size": 40.0}, "CCSD(T) on a cluster against r²SCAN+rVV10": {"on_each_member's_sign": {"agree": 2, "disagree": 0}, "on_each_pair's_order": {"agree": 1, "disagree": 0}, "mean_difference": -0.145, "mean_absolute_difference_as_percent_of_the_mean_size": 16.3, "mean_absolute_difference_in_changes_between_members_as_percent_of_their_mean_size": 28.9}}}]}